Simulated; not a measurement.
{"conductor": "NiSi (MnP type)", "space_group": "Pnma (62)", "shape": "a free-standing (100) film with both faces ending in Si that, as cut, lies 0.87 Å above the next layer, of Ni", "atoms_in_the_bare_cut's_repeat": "Ni6Si6", "cover_on_the_upper_face": "H", "nominal_thickness_nm_at_r²SCAN's_lattice": 0.77, "series": ["The (100) films of NiSi (MnP type) with both faces ending in Si that, as cut, lies 0.87 Å above the next layer, of Ni, with H on the upper face", "Covers on the 0.77 nm (100) film of NiSi (MnP type) with both faces ending in Si that, as cut, lies 0.87 Å above the next layer, of Ni"], "about": "The ballistic conductance counts the channels that are open along the current, with the atoms at rest. It's the most that this perfect periodic structure could pass, with ideal contacts, and isn't a resistivity: a real line conducts far less once it's longer than a mean free path, and roughness can scatter its surface's states most.", "method": "Plane-wave PAW DFT in VASP, in r²SCAN, PBEsol and RPBE, at 450 eV, with the datasets H, Si and Ni, about 13 Å of vacuum and no dipole correction. The structure is r²SCAN's, and in PBEsol and RPBE it's scaled evenly to that method's own bulk volume, without being relaxed again. The self-consistent run, which gives the work function, has a Gaussian smearing of 0.06 eV, and k-points that span 60 Å or more. In its fixed potential we took the bands and their slopes at 1006 k-points in r²SCAN, on a mesh that is 3 times as fine near the Fermi level. Our own script then continued each level linearly across its cell of that mesh, found the chemical potential at 300 K, and averaged the number of open channels over the electrons' energies. The bulk's values are calculated likewise, along the same direction. The nominal thickness is that of a layer that holds the conductor's atoms at the bulk's mean volume for an atom. The adsorption energy is over the bare film and half of a molecule of H2, at 0 K and with no zero-point energy, so a negative one binds. 1 fΩ m² is 10⁻¹⁵ Ω m², and one quantum is 77.5 µS.", "structure_found_by": "It's a flat cut through the crystal. It keeps r²SCAN's bulk lattice along its plane, in the shortest repeat. PBEsol relaxed all its atoms, both as cut and from a shaken start with no symmetry. The shaken one ended no lower, to within 5 meV, so r²SCAN then relaxed the other. Longer repeats and other packings weren't searched, so it needn't be the lowest form, and a real film might reconstruct or break up. One H atom in each repeat was then set on the upper face at 6 places in turn, and the whole film was shaken and relaxed in PBEsol. Those ended up to 0.47 eV apart, and r²SCAN relaxed the lowest, in any symmetry that it nearly had and that cost it no energy. It did the same for the next that was over 0.02 eV higher, and this is the lower of the two. Other coverages, other orders and starts beneath the face weren't tried. The cover has one atom in each repeat of the bare film, or 5.4 per nm². It's perfectly ordered, so it changes the bands but scatters nothing. Its atoms lie 3.3 Å apart, in rows that are 5.6 Å apart and run at 0° to [010] and 90° to [001]. r²SCAN's relaxation has 0.1 eV of smearing, and k-points that span 40 Å or more. With those it also tried a start with parallel moments and one with mixed signs. No moment of 0.1 μB stayed that lowers the cell by 3 meV, so the final runs start with no spin.", "tests": "Our sums gave free electrons' exact conductance within 1% in one, two and three dimensions, but they can miscount at a node or a small gap, usually upwards, unless the mesh there is very fine. Several metals' bulk conductances are within about 1% of those that a second code, our DFT code, gave by another method, and CoSi's and CuAl2's within 3%. A finer mesh moved most tested bulks' by at most about 1%. In seven films, of Cu, Ru, Mo, NiAl, MoP, CoSi and NbAs, a cutoff of 600 eV, 5 Å more vacuum, denser k-points or a finer mesh for the bands moved r²SCAN's conductance by at most 1.1%, its excess energy by 0.4% and its work function by 0.03 eV (0.7%). ", "lab_check": "The conductance hasn't been checked against measurements. The work functions missed our check, on 24 clean faces of ten elements, in films of 1.5 nm or more, against Derry, Kern and Worth's recommended values (as arXiv:1902.07811 quotes them). On average r²SCAN's were 0.28 eV (5.9%) off, PBEsol's 0.20 eV (4.2%) and RPBE's 0.41 eV (8.7%), mostly too low, where our mark was 5%. Their changes between faces were 38 to 43% off, against a mark of 35%, though about 89% had the right sign.", "results": {"r²SCAN": {"ballistic_conductance_along": {"[010]": {"in_quanta_of_2e2_over_h_per_nm_of_width": 6.27, "per_area_of_the_cross_section_per_fOhm_m2": 0.633, "the_bulk's_per_fOhm_m2": 0.566, "over_the_bulk's": 1.12, "over_the_bare_film's": 0.974, "quanta_with_the_chemical_potential_shifted_by_eV": {"-0.2": 6.67, "-0.1": 6.38, "+0.1": 5.14, "+0.2": 4.02}, "conductivity_over_the_bulk's_if_all_states_had_one_lifetime": 0.583}, "[001]": {"in_quanta_of_2e2_over_h_per_nm_of_width": 4.65, "per_area_of_the_cross_section_per_fOhm_m2": 0.47, "the_bulk's_per_fOhm_m2": 0.502, "over_the_bulk's": 0.935, "over_the_bare_film's": 1.18, "quanta_with_the_chemical_potential_shifted_by_eV": {"-0.2": 3.45, "-0.1": 3.56, "+0.1": 4.2, "+0.2": 2.85}, "conductivity_over_the_bulk's_if_all_states_had_one_lifetime": 0.33}}, "density_of_states_at_the_chemical_potential_per_eV_and_atom_of_the_conductor": 0.692, "the_bulk's_density_of_states": 0.248, "mean_of_the_two_faces'_work_functions_eV": 4.97, "adsorption_energy_eV_per_atom": -0.5}, "PBEsol": {"lengths_scaled_by": 0.9976, "ballistic_conductance_along": {"[010]": {"in_quanta_of_2e2_over_h_per_nm_of_width": 6.42, "per_area_of_the_cross_section_per_fOhm_m2": 0.649, "the_bulk's_per_fOhm_m2": 0.577, "over_the_bulk's": 1.12, "over_the_bare_film's": 0.986, "quanta_with_the_chemical_potential_shifted_by_eV": {"-0.2": 6.64, "-0.1": 6.47, "+0.1": 5.12, "+0.2": 4.0}, "conductivity_over_the_bulk's_if_all_states_had_one_lifetime": 0.577}, "[001]": {"in_quanta_of_2e2_over_h_per_nm_of_width": 4.88, "per_area_of_the_cross_section_per_fOhm_m2": 0.494, "the_bulk's_per_fOhm_m2": 0.511, "over_the_bulk's": 0.966, "over_the_bare_film's": 1.21, "quanta_with_the_chemical_potential_shifted_by_eV": {"-0.2": 3.55, "-0.1": 3.68, "+0.1": 4.14, "+0.2": 2.93}, "conductivity_over_the_bulk's_if_all_states_had_one_lifetime": 0.337}}, "density_of_states_at_the_chemical_potential_per_eV_and_atom_of_the_conductor": 0.738, "the_bulk's_density_of_states": 0.258, "mean_of_the_two_faces'_work_functions_eV": 4.93, "adsorption_energy_eV_per_atom": -0.62}, "RPBE": {"lengths_scaled_by": 1.0158, "ballistic_conductance_along": {"[010]": {"in_quanta_of_2e2_over_h_per_nm_of_width": 6.32, "per_area_of_the_cross_section_per_fOhm_m2": 0.628, "the_bulk's_per_fOhm_m2": 0.563, "over_the_bulk's": 1.12, "over_the_bare_film's": 0.999, "quanta_with_the_chemical_potential_shifted_by_eV": {"-0.2": 6.45, "-0.1": 6.35, "+0.1": 4.87, "+0.2": 3.83}, "conductivity_over_the_bulk's_if_all_states_had_one_lifetime": 0.561}, "[001]": {"in_quanta_of_2e2_over_h_per_nm_of_width": 4.45, "per_area_of_the_cross_section_per_fOhm_m2": 0.442, "the_bulk's_per_fOhm_m2": 0.49, "over_the_bulk's": 0.903, "over_the_bare_film's": 1.17, "quanta_with_the_chemical_potential_shifted_by_eV": {"-0.2": 3.43, "-0.1": 3.52, "+0.1": 3.59, "+0.2": 2.58}, "conductivity_over_the_bulk's_if_all_states_had_one_lifetime": 0.312}}, "density_of_states_at_the_chemical_potential_per_eV_and_atom_of_the_conductor": 0.762, "the_bulk's_density_of_states": 0.276, "mean_of_the_two_faces'_work_functions_eV": 4.78, "adsorption_energy_eV_per_atom": -0.23}}, "agreement_on_the_conductance_per_area": {"[010]": {"range_across_methods_as_percent_of_their_mean": 3, "it_is": "above the bulk's in every method"}, "[001]": {"range_across_methods_as_percent_of_their_mean": 11, "it_is": "below the bulk's in every method"}}, "inside_the_film": {"about": "In r²SCAN. The shares of the conductance along [010] weigh each state by its projections on the atoms' spheres, which favour d orbitals.", "layers": 12, "spacings_of_the_top_layers_in_the_bulk_and_here_A": [[0.876, 0.81], [0.08, 0.067], [0.876, 0.837]], "the_cover": {"atoms_per_nm2": 5.4, "height_over_the_conductor's_highest_atom_A": -0.22, "bonds_within_1.25_times_its_shortest_A": {"Ni": [1.65, 1.86, 1.86]}, "percent_of_the_conductance": 0.4}, "percent_of_the_conductance_by_layer_from_the_top": [["Si", 5.0], ["Ni", 10.6], ["Ni", 11.7], ["Si", 2.3], ["Si", 2.8], ["Ni", 11.9], ["Ni", 10.6], ["Si", 3.2], ["Si", 2.9], ["Ni", 16.2], ["Ni", 16.5], ["Si", 5.9]]}, "structure_in_r²SCAN": {"repeat_A": [[3.3378, 0.0, 0.0], [0.0, 5.5713, 0.0]], "currents'_directions": {"[010]": [1.0, 0.0, 0.0], "[001]": [0.0, 1.0, 0.0]}, "atoms_A": [["Si", 2.48, 5.039, 7.598], ["Ni", 2.48, 1.659, 8.369], ["Ni", 0.812, 3.771, 8.49], ["Si", 0.812, 0.463, 9.246], ["Si", 2.48, 3.183, 10.051], ["Ni", 2.48, 1.002, 10.932], ["Ni", 0.812, 4.509, 11.009], ["Si", 0.812, 2.299, 11.862], ["Si", 2.48, 5.101, 12.66], ["Ni", 2.48, 1.729, 13.496], ["Ni", 0.812, 3.82, 13.563], ["Si", 0.812, 0.408, 14.372], ["H", 2.48, 3.236, 14.156]]}, "run_times": ["r²SCAN relaxation of a bulk crystal, in VASP, 2 runs (8 atoms): 88 to 351 s each on 16 vCPUs (AMD EPYC).", "r²SCAN bands of a bulk crystal, in VASP (8 atoms): 718 s on 32 vCPUs (AMD EPYC).", "PBEsol relaxation of a bulk crystal, in VASP, which ended unfinished (8 atoms): 273 s on 16 vCPUs (AMD EPYC).", "PBEsol relaxation of a bulk crystal, in VASP (8 atoms): 122 s on 16 vCPUs (AMD EPYC).", "PBEsol bands of a bulk crystal, in VASP (8 atoms): 364 s on 32 vCPUs (AMD EPYC).", "RPBE relaxation of a bulk crystal, in VASP, which ended unfinished (8 atoms): 314 s on 16 vCPUs (AMD EPYC).", "RPBE relaxation of a bulk crystal, in VASP (8 atoms): 87 s on 16 vCPUs (AMD EPYC).", "RPBE bands of a bulk crystal, in VASP (8 atoms): 421 s on 32 vCPUs (AMD EPYC).", "PBEsol relaxation of a film, in VASP, 10 runs (12 to 13 atoms): 64 to 1,283 s each on 16 vCPUs (AMD EPYC, Intel Xeon).", "r²SCAN relaxation of a film, in VASP, 3 runs (12 to 13 atoms): 531 to 682 s each on 16 vCPUs (AMD EPYC).", "r²SCAN single point of a film, in VASP, 7 runs (12 to 13 atoms): 353 to 908 s each on 16 vCPUs (AMD EPYC, Intel Xeon).", "r²SCAN bands of a film, in VASP, 2 runs (12 to 13 atoms): 4,915 to 5,730 s each on 16 vCPUs (AMD EPYC).", "r²SCAN single point of a bulk crystal, in VASP (8 atoms): 217 s on 16 vCPUs (Intel Xeon).", "PBEsol bands of a film, in VASP, 2 runs (12 to 13 atoms): 3,205 to 3,311 s each on 16 vCPUs (AMD EPYC).", "PBEsol single point of a bulk crystal, in VASP (8 atoms): 86 s on 16 vCPUs (Intel Xeon).", "RPBE bands of a film, in VASP, 2 runs (12 to 13 atoms): 2,053 to 3,857 s each on 16 vCPUs (AMD EPYC, Intel Xeon).", "RPBE single point of a bulk crystal, in VASP (8 atoms): 93 s on 16 vCPUs (Intel Xeon).", "PBEsol relaxation of a film, in VASP, which ended unfinished (13 atoms): 1,214 s on 16 vCPUs (Intel Xeon).", "r²SCAN relaxation of a molecule, in VASP, 2 runs (2 atoms): 26 to 31 s each on 16 vCPUs (AMD EPYC).", "r²SCAN single point of a molecule, in VASP (2 atoms): 12 s on 16 vCPUs (AMD EPYC).", "PBEsol single point of a film, in VASP (12 atoms): 178 s on 16 vCPUs (Intel Xeon).", "PBEsol relaxation of a molecule, in VASP, 2 runs (2 atoms): 6 to 11 s each on 16 vCPUs (AMD EPYC, Intel Xeon).", "PBEsol single point of a molecule, in VASP (2 atoms): 7 s on 16 vCPUs (AMD EPYC).", "RPBE single point of a film, in VASP (12 atoms): 347 s on 16 vCPUs (AMD EPYC).", "RPBE relaxation of a molecule, in VASP, 2 runs (2 atoms): 6 to 25 s each on 16 vCPUs (AMD EPYC).", "RPBE single point of a molecule, in VASP (2 atoms): 8 s on 16 vCPUs (AMD EPYC)."]}